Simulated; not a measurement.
{"formula": "Cd3ZnSe4", "space_group": "P-43m", "property": "point defect", "of": {"defect": "In on Cd's site"}, "method": {"name": "DD-RSH-CAM supercell at one k-point, with the atoms held where r²SCAN+rVV10 left them after a search in PBEsol, and corrected for its size", "program": "VASP 6.6.1, with our DFT code for the band gap and the permittivities, and pydefect 0.10.1 for the correction", "known_error": "Seventeen donors' levels were 0.19 eV from measured ones on average, but the six deeper than 0.1 eV were 0.4 off and the worst 1.7."}, "notes": ["Charges from +1 to −1 were calculated, in a supercell of 48 atoms whose images lie 10.4 Å apart. There, at one mean-value k-point, away from Γ, VASP relaxed ten defect structures with PBEsol, and then, with r²SCAN+rVV10, the best at each charge that the defect held. A relaxation stops, often at its first step in the second functional, once it is predicted to gain under 4 meV more in the first or 8 meV in the second, and that gain is counted. One that runs out of steps may have up to 50 meV left. The size correction (after Kumagai and Oba) uses a static permittivity of 9.8.", "Only the nearest neighbours are listed, so longer bonds may be left out.", "A shallow level's depth isn't the hybrid's own, since the model takes its mass and permittivity from the study in r²SCAN.", "The remaining notes are on the crystal's structure and ground state.", "The gap in r²SCAN+rVV10 is typically 20 to 30% too narrow, by our tests."], "values": {"host_band_gap_eV": 2.21, "stable_charges": [1, 0], "transition_levels": [{"charges": "+1/0", "above_valence_band_eV": 2.2, "below_conduction_band_eV": 0.02, "kind": "shallow donor"}]}, "structure": {"cell": {"a": 5.984}, "sites": [["Cd", "3c", 0, 0.5, 0.5], ["Zn", "1a", 0, 0, 0], ["Se", "4e", 0.2376, 0.2376, 0.2376]], "relaxed_in": "r²SCAN+rVV10", "starting_structure": "a calculated one from the Materials Project"}, "ground_state": {"method": "r²SCAN+rVV10", "program": "our DFT code", "energy_above_hull_meV_per_atom": 9, "magnetic_order": "none"}, "notes_on_the_results": {"notes": ["VASP then ran DD-RSH-CAM on three of the defect's structures and on the perfect cell, with the atoms held. Those are the states that were stable in r²SCAN or might become so, and the hybrid hasn't tested any other charge. The valence-band top is the perfect cell's highest level, moved by r²SCAN's step from its k-point to the true top, and the gap of 2.2 eV is DD-RSH-CAM's by our DFT code. DD-RSH-CAM's share of exact exchange falls from 100% at short range to 15% at long range, which is the inverse of the crystal's electronic permittivity, and is half way between at 0.4 Å.", "As the Fermi level rises through the gap, the defect's charge goes from +1 to 0. (+1/0) is shallow: no deeper state of its electron was found, and a hydrogen-like model with a calculated band mass of 0.12 free-electron masses binds it by roughly 0.016 eV. No negative state was found to be stable in the gap.", "Counting from the valence-band top, the study from r²SCAN+rVV10's energies, in HSE06's gap of 1.7 eV, has (+1/0) shallow, about 0.016 eV from the conduction-band bottom by a hydrogen-like model.", "At a charge of +1, it has 4 Se at 2.59 Å, where Cd had 4 Se at 2.64 Å."]}, "run_times": {"this_property": ["Our DFT code, r²SCAN DFPT permittivity and Born charges with their ground state (8 atoms, 108 k-points, 500-point k-mesh for the density and further k-points of its own for the field's response): 2.0 min on 4 vCPUs (Intel Xeon Platinum 8488C).", "Our DFT code, RPA@r²SCAN dielectric matrix at one q-point with its ground state (8 atoms, 4 k-points, 894 empty bands, 150 eV screening cutoff): 12 s on 16 vCPUs (Intel Xeon).", "Our DFT code, DD-RSH-CAM single point (8 atoms, 5×5×5 k-mesh): 24 s on 16 vCPUs (AMD EPYC).", "Our DFT code, r²SCAN single point, 2 runs (8 atoms): 8 s (54 k-points) and 8 s (256 k-points) on 4 vCPUs (AMD EPYC).", "Our DFT code, r²SCAN single point with band energies, 3 runs (8 atoms): from 5 s (5×5×5 k-mesh, bands at 4 k-points) to 9 s (54 k-points, bands at 19 k-points) on 4 vCPUs (AMD EPYC), summing to 21 s.", "Our DFT code, HSE06 single point (8 atoms, 5×5×5 k-mesh): 32 s on 16 vCPUs (AMD EPYC).", "Our DFT code, r²SCAN DFPT Γ-point phonons, permittivity and Born charges with their ground state (8 atoms, 108 k-points, 500-point k-mesh for the density and further k-points of its own for the field's response): 44 s on 16 vCPUs (AMD EPYC).", "pydefect, finite-size charge corrections, 16 runs: 1 to 3 s each on 4 vCPUs, summing to 34 s.", "Its runs, timed or not, include those on the perfect crystal, and the semilocal search for the defect's structures."]}}